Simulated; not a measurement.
{"material": "amorphous SiO₂/largely crystalline HfO₂ with an oxide layer of 50% Be and 50% Nb, at 10.9×10¹⁴ cations/cm²", "family": "thinner and thicker dipole layers between amorphous silica and largely crystalline hafnia", "design": {"dopant": "Nb", "codopant": "Be", "share": 50, "cations": 12}, "added_cations_1e14_per_cm2": {"Be": 5.44, "Nb": 5.44}, "method": "Learned potentials made this structure. NEP89 quenched the two films, and PET-MAD relaxed them, and then, with every mass set to 25 u, melted the middle of the stack at 5000 K, held it at 3200 K for 4.5 ps, cooled it to 1400 K in 9 ps and then to 100 K, and relaxed it. r²SCAN at 500 eV (PAW, Γ point, dipole correction) then relaxed it for up to 12 steps, towards 0.12 eV/Å. Atoms tagged 0 stayed where the potentials put them, and those tagged 2 moved as one body. The undoped stacks' and crystalline oxides' values were calculated beforehand in the DFT code, with the same PAW files. A threshold shift is the vacuum step of a blank, which is the same stack with a layer of HfO₂, less this stack's. The blank's layer has as many cations as this one. What HSE06 adds to the blank is taken from a blank with eight. No cell was tested for whether bonds still join the silica to the hafnia.", "check_against_measurements": "At this dose the method failed its check. With La, Al and Y, mean shifts from the blank were 0.37 V off, where predicting no shift gives 0.29, though the three came out in the measured order. From the stack with no layer, which wasn't the check's zero, they were 0.20 V off. The measured values were interpolated or scaled from other doses, and the other elements and quantities are unchecked at this one. No measured shift was compared for Be. No measured shift was compared for Nb.", "limits": "There is no silicon channel, gate metal or fixed charge, and the layer was put at the interface by hand. The potentials have no explicit long-range electrostatics. PET-MAD's energies favour large dipoles more than r²SCAN's do, so it probably exaggerates differences between layers. The slab's free faces can set its gap. The melt's height is fixed by an assumed volume for each oxide, which the added thickness mostly repeats.", "note": "This is one small glass. Its step scatters from glass to glass by 0.6 to 1.2 V, depending on the layer, so only the mean of many is a prediction. A state's shares are as the DFT code divides it among the atoms, and another division would give other shares.", "zero_of_the_shifts": "The blank only adds HfO₂ to HfO₂, which should shift nothing, yet its vacuum step lies 0.41 ± 0.05 V from that of the stack with no layer, for an unknown cause. So the zero of these shifts is unsure by about that much, and those from the blank were mostly more negative than the measured ones. This layer's mean shift is negative from the blank and positive from the stack with no layer, so the calculation doesn't show which way it moves a threshold.", "threshold_shift_of_all_cells_V": {"mean": -0.128, "standard_error": 0.07, "cells": 126, "mean_from_the_stack_with_no_layer": 0.292}, "r2SCAN": {"vacuum_step_hafnia_less_silica_eV": -1.304, "slab_gap_eV": 2.611, "highest_filled_state_shares": {"O": 0.94, "Si": 0.03, "Hf": 0.0, "Nb": 0.0, "Be": 0.02}, "lowest_empty_state_shares": {"O": 0.31, "Si": 0.01, "Hf": 0.04, "Nb": 0.64, "Be": 0.0}, "threshold_shift_V": -0.783, "largest_force_left_eV_per_angstrom": 0.091, "dopants": {"Be": {"effective_coordination_number": 3.13, "oxygen_bond_angstrom": 1.576, "share_of_its_oxygens_on_Si": 0.61, "share_of_its_oxygens_on_Hf": 0.44}, "Nb": {"effective_coordination_number": 4.67, "oxygen_bond_angstrom": 1.935, "share_of_its_oxygens_on_Si": 0.25, "share_of_its_oxygens_on_Hf": 0.68}}, "Si_O_Si_bridges": 39, "oxygens_on_one_Si": 18, "O_O_bonds": 0}, "structure_from_the_learned_potentials": {"cell_angstrom": [10.5, 10.5, 29.0], "elements": "O O Si O Si O O O O O Si Si O O O O O O O Si O O Si O O O O O Si O O O O Si O Si O Si O O Si O O O Si O O O Si O Si Si Si Si Si O O O O O O O O O Si Si Si Si O Si O Si O O O Hf O O O O O O O Hf Hf O O O O O Hf Hf O O O O O O Hf Hf O O Hf O Hf O O Hf Hf O Hf Hf O O Hf O Hf O O Hf O O O O O O Hf O Hf O O Hf O O O Hf O Hf Hf O O Hf Hf O O O Nb Be O Be O Nb O Nb O O Be O Nb O Be Nb Be O O O O Nb O O O O O Be O O O", "tags": "111011001000011111000100110010101011101010011011010000000011000001111111212212121112222111212211112111111221122112221222212122221122111211222112111111111111111111111111111111111", "positions_angstrom": [[1.77, 3.866, 11.899], [10.131, 4.446, 9.183], [2.213, 0.567, 9.298], [2.556, 7.418, 8.534], [3.148, 8.861, 13.708], [1.8, 8.065, 13.552], [2.048, 0.667, 7.707], [3.734, 3.728, 5.773], [1.508, 9.653, 9.638], [0.396, 8.59, 7.489], [4.088, 7.032, 8.183], [5.14, 9.681, 6.654], [4.251, 5.845, 7.096], [2.931, 10.497, 13.86], [8.45, 6.768, 13.813], [0.294, 6.18, 12.463], [0.422, 7.395, 9.967], [7.526, 2.316, 13.262], [7.866, 5.01, 7.384], [4.957, 4.532, 6.458], [5.914, 10.472, 7.856], [8.199, 0.018, 9.116], [1.022, 4.642, 8.347], [4.654, 8.32, 7.393], [6.197, 1.583, 10.05], [6.36, 8.913, 10.064], [7.579, 8.41, 7.685], [7.849, 2.363, 8.123], [8.462, 1.38, 12.353], [9.134, 9.117, 5.612], [3.788, 8.664, 15.268], [1.551, 3.405, 7.435], [7.511, 4.248, 9.76], [1.189, 8.236, 8.837], [9.547, 4.034, 11.691], [8.989, 4.703, 10.351], [9.25, 8.473, 17.447], [7.139, 3.821, 8.203], [6.532, 7.302, 11.888], [9.204, 5.132, 5.241], [2.394, 3.351, 10.491], [6.347, 9.361, 5.579], [3.873, 10.435, 5.981], [2.206, 4.623, 9.478], [10.07, 7.155, 11.321], [7.524, 7.031, 5.498], [7.017, 4.774, 12.902], [1.665, 1.949, 9.996], [2.306, 0.413, 6.123], [3.779, 0.485, 9.764], [7.704, 5.474, 5.836], [7.001, 9.549, 8.679], [0.225, 5.644, 5.629], [2.143, 3.384, 5.893], [7.676, 8.526, 6.059], [5.615, 3.677, 7.674], [6.231, 4.824, 5.429], [2.024, 1.841, 5.39], [4.979, 6.7, 9.476], [8.642, 1.837, 10.813], [0.423, 7.21, 5.173], [0.58, 5.734, 7.222], [1.295, 9.807, 5.457], [1.266, 4.502, 5.064], [0.193, 8.676, 5.897], [7.012, 6.362, 13.232], [7.307, 3.692, 14.072], [7.743, 1.513, 9.517], [8.808, 6.317, 10.701], [4.708, 1.494, 10.624], [3.965, 2.933, 10.691], [4.117, 1.156, 13.637], [9.13, 6.908, 22.101], [1.838, 2.803, 18.795], [7.38, 9.661, 23.875], [5.633, 8.372, 23.495], [2.525, 8.436, 17.889], [2.134, 4.388, 21.912], [5.29, 0.923, 14.676], [3.884, 1.978, 23.934], [0.426, 8.305, 19.481], [6.668, 9.787, 16.401], [3.846, 5.63, 20.268], [9.136, 3.13, 23.499], [0.382, 0.544, 22.401], [5.638, 4.38, 21.914], [0.386, 1.978, 23.928], [9.685, 5.875, 18.182], [9.655, 2.632, 19.659], [3.927, 3.106, 20.023], [9.131, 8.373, 23.494], [9.064, 9.43, 19.671], [3.877, 9.662, 23.869], [7.381, 7.221, 23.922], [3.856, 8.233, 20.089], [6.385, 8.893, 14.047], [1.038, 8.592, 15.965], [7.375, 8.472, 19.799], [7.382, 5.789, 22.395], [10.41, 7.476, 14.163], [7.685, 0.479, 20.264], [2.075, 5.915, 18.305], [5.561, 9.251, 19.753], [1.936, 0.314, 18.142], [2.109, 9.46, 19.767], [3.879, 7.223, 23.921], [3.882, 4.418, 23.867], [2.162, 4.491, 19.831], [0.243, 1.615, 18.43], [0.378, 9.664, 23.866], [3.88, 5.792, 22.395], [5.649, 7.652, 15.867], [7.305, 5.587, 20.312], [7.386, 1.976, 23.936], [3.882, 0.544, 22.407], [0.384, 4.419, 23.863], [3.947, 6.784, 18.518], [5.636, 9.631, 21.917], [2.133, 6.911, 22.097], [5.636, 3.127, 23.502], [2.135, 1.659, 22.113], [5.502, 2.777, 18.024], [5.632, 6.905, 22.105], [10.362, 6.284, 15.821], [2.129, 9.634, 21.911], [9.134, 4.384, 21.912], [2.135, 3.13, 23.497], [5.635, 1.655, 22.12], [3.683, 1.867, 18.437], [6.069, 3.712, 15.168], [9.133, 1.659, 22.115], [7.384, 0.542, 22.408], [0.359, 5.235, 20.339], [4.011, 0.314, 19.9], [9.812, 8.494, 12.224], [2.131, 8.375, 23.491], [8.769, 1.113, 15.597], [5.747, 4.051, 19.87], [0.381, 5.794, 22.389], [7.386, 4.417, 23.87], [9.126, 9.634, 21.915], [8.925, 4.598, 19.707], [0.569, 7.277, 17.622], [0.382, 7.223, 23.917], [9.275, 9.2, 14.636], [7.376, 3.065, 20.225], [10.407, 2.066, 15.161], [0.316, 4.538, 12.341], [3.374, 2.54, 13.573], [8.318, 1.911, 20.172], [7.983, 4.185, 17.799], [8.553, 9.875, 16.329], [8.632, 4.004, 15.0], [4.996, 4.203, 16.67], [4.347, 6.133, 16.424], [1.156, 0.766, 15.741], [2.069, 3.184, 13.268], [3.442, 3.314, 16.722], [8.656, 5.321, 16.539], [10.421, 2.872, 16.811], [9.277, 9.787, 13.074], [2.401, 9.837, 16.414], [5.415, 0.265, 16.007], [5.383, 5.271, 18.317], [7.75, 10.357, 12.314], [9.201, 0.301, 18.046], [0.432, 0.297, 20.226], [6.1, 9.224, 12.358], [5.305, 8.214, 17.964], [0.706, 3.336, 14.009], [7.32, 6.564, 16.443], [4.889, 0.8, 12.143], [4.239, 8.72, 12.51], [5.994, 7.384, 10.312], [4.129, 0.322, 16.916], [5.777, 6.518, 14.26], [9.802, 0.884, 13.13]]}, "structure_after_r2SCAN": {"cell_angstrom": [10.5, 10.5, 29.0], "elements": "O O Si O Si O O O O O Si Si O O O O O O O Si O O Si O O O O O Si O O O O Si O Si O Si O O Si O O O Si O O O Si O Si Si Si Si Si O O O O O O O O O Si Si Si Si O Si O Si O O O Hf O O O O O O O Hf Hf O O O O O Hf Hf O O O O O O Hf Hf O O Hf O Hf O O Hf Hf O Hf Hf O O Hf O Hf O O Hf O O O O O O Hf O Hf O O Hf O O O Hf O Hf Hf O O Hf Hf O O O Nb Be O Be O Nb O Nb O O Be O Nb O Be Nb Be O O O O Nb O O O O O Be O O O", "tags": "111011001000011111000100110010101011101010011011010000000011000001111111212212121112222111212211112111111221122112221222212122221122111211222112111111111111111111111111111111111", "positions_angstrom": [[1.762, 3.897, 11.831], [10.143, 4.402, 9.19], [2.206, 0.565, 9.292], [2.556, 7.418, 8.534], [3.066, 8.881, 13.518], [1.702, 8.128, 13.334], [2.048, 0.667, 7.707], [3.734, 3.728, 5.773], [1.498, 9.653, 9.644], [0.396, 8.59, 7.489], [4.088, 7.032, 8.183], [5.14, 9.681, 6.654], [4.251, 5.845, 7.096], [2.871, 10.517, 13.73], [8.352, 6.724, 13.776], [0.231, 6.155, 12.423], [0.421, 7.363, 9.934], [7.394, 2.292, 13.081], [7.866, 5.01, 7.384], [4.957, 4.532, 6.458], [5.914, 10.472, 7.856], [8.208, 0.002, 9.1], [1.022, 4.642, 8.347], [4.654, 8.32, 7.393], [6.208, 1.562, 10.034], [6.342, 8.911, 10.038], [7.579, 8.41, 7.685], [7.849, 2.363, 8.123], [8.417, 1.387, 12.245], [9.134, 9.117, 5.612], [3.665, 8.65, 15.08], [1.551, 3.405, 7.435], [7.497, 4.229, 9.754], [1.189, 8.236, 8.837], [9.491, 4.006, 11.695], [8.979, 4.668, 10.337], [9.119, 8.485, 17.221], [7.139, 3.821, 8.203], [6.525, 7.323, 11.809], [9.204, 5.132, 5.241], [2.406, 3.37, 10.448], [6.347, 9.361, 5.579], [3.873, 10.435, 5.981], [2.23, 4.648, 9.442], [10.038, 7.118, 11.258], [7.524, 7.031, 5.498], [6.939, 4.776, 12.728], [1.676, 1.954, 9.988], [2.306, 0.413, 6.123], [3.782, 0.488, 9.718], [7.704, 5.474, 5.836], [7.001, 9.549, 8.679], [0.225, 5.644, 5.629], [2.143, 3.384, 5.893], [7.676, 8.526, 6.059], [5.615, 3.677, 7.674], [6.231, 4.824, 5.429], [2.024, 1.841, 5.39], [4.982, 6.686, 9.465], [8.683, 1.84, 10.727], [0.423, 7.21, 5.173], [0.58, 5.734, 7.222], [1.295, 9.807, 5.457], [1.266, 4.502, 5.064], [0.193, 8.676, 5.897], [6.933, 6.348, 13.125], [7.21, 3.675, 13.884], [7.744, 1.497, 9.479], [8.787, 6.285, 10.628], [4.702, 1.51, 10.566], [3.984, 2.958, 10.626], [4.059, 1.18, 13.548], [8.955, 6.883, 21.845], [1.663, 2.784, 18.572], [7.206, 9.636, 23.619], [5.458, 8.347, 23.239], [2.378, 8.435, 17.668], [1.96, 4.363, 21.655], [5.232, 0.952, 14.582], [3.71, 1.953, 23.678], [0.271, 8.292, 19.273], [6.519, 9.802, 16.282], [3.682, 5.611, 20.015], [8.962, 3.104, 23.243], [0.207, 0.519, 22.144], [5.464, 4.355, 21.658], [0.211, 1.953, 23.672], [9.494, 5.897, 17.964], [9.464, 2.612, 19.417], [3.757, 3.094, 19.784], [8.956, 8.348, 23.237], [8.895, 9.39, 19.432], [3.703, 9.637, 23.613], [7.207, 7.195, 23.666], [3.695, 8.216, 19.865], [6.324, 8.885, 13.94], [0.906, 8.559, 15.75], [7.206, 8.451, 19.551], [7.207, 5.764, 22.139], [10.341, 7.502, 14.055], [7.506, 0.456, 19.998], [1.908, 5.897, 18.066], [5.395, 9.242, 19.512], [1.763, 0.296, 17.889], [1.964, 9.444, 19.529], [3.705, 7.197, 23.665], [3.707, 4.392, 23.611], [1.994, 4.474, 19.583], [0.077, 1.59, 18.231], [0.203, 9.638, 23.61], [3.706, 5.766, 22.139], [5.514, 7.642, 15.681], [7.131, 5.565, 20.05], [7.212, 1.951, 23.68], [3.708, 0.519, 22.151], [0.209, 4.394, 23.606], [3.776, 6.768, 18.277], [5.461, 9.606, 21.66], [1.958, 6.886, 21.841], [5.462, 3.101, 23.246], [1.96, 1.633, 21.857], [5.33, 2.771, 17.767], [5.457, 6.88, 21.849], [10.272, 6.241, 15.655], [1.955, 9.609, 21.655], [8.96, 4.358, 21.656], [1.96, 3.105, 23.241], [5.461, 1.63, 21.864], [3.515, 1.881, 18.199], [5.966, 3.73, 14.959], [8.958, 1.634, 21.859], [7.209, 0.516, 22.152], [0.192, 5.209, 20.082], [3.826, 0.3, 19.659], [9.715, 8.468, 12.119], [1.956, 8.349, 23.234], [8.634, 1.129, 15.404], [5.575, 4.047, 19.615], [0.207, 5.768, 22.133], [7.212, 4.392, 23.614], [8.952, 9.609, 21.658], [8.756, 4.58, 19.456], [0.421, 7.263, 17.424], [0.208, 7.198, 23.661], [9.17, 9.212, 14.47], [7.184, 3.037, 19.957], [10.278, 2.097, 14.947], [0.259, 4.474, 12.391], [3.309, 2.562, 13.52], [8.114, 1.888, 19.869], [7.858, 4.16, 17.537], [8.4, 9.908, 16.131], [8.553, 3.943, 14.792], [4.824, 4.21, 16.419], [4.161, 6.128, 16.188], [1.017, 0.758, 15.48], [2.033, 3.237, 13.195], [3.263, 3.323, 16.49], [8.518, 5.334, 16.304], [10.298, 2.852, 16.604], [9.196, 9.77, 12.941], [2.255, 9.846, 16.183], [5.301, 0.27, 15.898], [5.218, 5.265, 18.062], [7.723, 10.358, 12.201], [9.031, 0.299, 17.83], [0.27, 0.287, 19.978], [6.046, 9.245, 12.248], [5.137, 8.189, 17.741], [0.621, 3.432, 13.857], [7.152, 6.552, 16.282], [4.847, 0.823, 12.079], [4.19, 8.746, 12.356], [6.0, 7.372, 10.276], [3.972, 0.298, 16.727], [5.648, 6.496, 14.084], [9.754, 0.914, 13.034]]}, "run_times": ["melt and quench of 2 cells with the learned potential PET-MAD, 64 runs (177 atoms): 2,100 to 5,420 s each on 4 vCPUs (AMD EPYC, Intel Xeon).", "r²SCAN relaxation, 127 runs (177 atoms): 115 to 738 s each on 16 vCPUs (AMD EPYC, Intel Xeon).", "HSE06 single point, 4 runs (177 atoms): 435 to 541 s each on 16 vCPUs (AMD EPYC)."]}